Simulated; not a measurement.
{"formula": "Na5SnAs3", "space_group": "P2_1/c", "property": "spin–orbit splittings at the band edges", "method": {"name": "r²SCAN with spin–orbit coupling", "program": "dft", "known_error": "In our tests on 11 semiconductors with no atom heavier than tellurium, r²SCAN's split-off energies were typically 5% under the measured ones (in Carrier and Wei, arXiv:cond-mat/0403409), while its gaps are usually too narrow, and its spin splittings have had only one test against measurement (Sakano et al., arXiv:1205.3005)."}, "notes": ["The bands, and so the gap, were made self-consistent with spin–orbit coupling, with no atom moved.", "The crystal has an inversion, which with time reversal keeps every level twofold, so no band's spins are split."], "values": {"r²SCAN_gap_without_the_coupling_eV": 1.0, "r²SCAN_gap_with_the_coupling_eV": 0.95, "valence_top_at": "Γ", "conduction_bottom_at": "Γ", "valence_spin_splitting_meV": 0, "valence_spin_splitting_coefficient_α_eV_Å": 0, "conduction_spin_splitting_meV": 0, "conduction_spin_splitting_coefficient_α_eV_Å": 0}, "structure": {"cell": {"a": 8.521, "b": 7.607, "c": 16.002, "beta": 121.66}, "sites": [["Na", "4e", 0.0059, 0.1604, 0.0821], ["Na", "4e", 0.0917, 0.0043, 0.7595], ["Na", "4e", 0.2544, 0.5225, 0.0872], ["Na", "4e", 0.3147, 0.6415, 0.7432], ["Na", "4e", 0.4104, 0.0393, 0.0886], ["Sn", "4e", 0.3379, 0.1471, 0.4098], ["As", "4e", 0.0587, 0.2317, 0.9171], ["As", "4e", 0.3326, 0.7064, 0.9288], ["As", "4e", 0.3616, 0.2466, 0.2612]], "relaxed_in": "r²SCAN", "starting_structure": "a measured one from the Crystallography Open Database"}, "ground_state": {"method": "r²SCAN", "program": "dft", "energy_above_hull_meV_per_atom": 0, "magnetic_order": "none"}, "notes_on_the_results": {"notes": ["Without the coupling, neither edge is a threefold level that lies clear of the other bands, so no split-off energy is given.", "The remaining notes are on the crystal's structure and ground state.", "At its size, the gap in r²SCAN is typically 20 to 40% too narrow, by our tests, and can be under half the real one."]}, "run_times": {"this_property": ["r²SCAN+SOC single point with band energies (36 atoms, 18 k-points, with a search for the band edges over many further k-points): 53 s on 16 vCPUs (AMD EPYC)."]}}